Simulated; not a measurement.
{"formula": "Ba3PdP", "space_group": "P2_1/c", "property": "band gap", "method": {"name": "HSE06, without phonons or spin–orbit coupling", "program": "dft", "known_error": "In our tests HSE06 closed several narrow gaps, of up to 0.3 eV, and an optical one of 0.75 eV. A zero can also be false where the real crystal has a lower symmetry."}, "caution": "The crystal's structure or ground state is in some doubt; see the notes after the results.", "structure": {"cell": {"a": 9.53, "b": 8.38, "c": 8.857, "beta": 98.73}, "sites": [["Ba", "4e", 0.0752, 0.0061, 0.2095], ["Ba", "4e", 0.2945, 0.1293, 0.5972], ["Ba", "4e", 0.374, 0.7019, 0.4841], ["Pd", "4e", 0.0528, 0.6664, 0.0167], ["P", "4e", 0.419, 0.0544, 0.2705]], "relaxed_in": "r²SCAN+rVV10", "starting_structure": "a calculated one from the Alexandria database"}, "values": {"band_gap_eV": 0.0}, "ground_state": {"method": "r²SCAN+rVV10", "program": "dft", "energy_above_hull_meV_per_atom": 33, "band_gap_eV": 0.0, "magnetic_order": "ferromagnetic", "kind_of_order_is_decided_in_this_method": false}, "notes_on_the_results": {"notes": ["Neither spin has a gap at the Fermi level in HSE06.", "The remaining notes are on the crystal's structure and ground state.", "The magnetic order is undecided, since a rougher run with opposed spins, which are slight within the atomic spheres, ended near or below parallel spins and wasn't followed up. DFT often gives a metal weak moments that the real one lacks, so this one's may not be real."]}, "run_times": {"this_property": ["HSE06 single point with band energies (20 atoms, 3×3×3 k-mesh, bands at 14 k-points, spin-polarised): 3.0 min on 32 vCPUs (Intel Xeon)."]}}